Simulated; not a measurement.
{"formula": "Ba5InGa2", "space_group": "I4/mcm", "property": "plasma frequency and Fermi velocity", "method": {"name": "r²SCAN", "program": "The DFT code and BoltzTraP2 26.3.1", "known_error": "In our tests on 28 metals, its plasma frequencies missed the measured ones by 13% in the median and were mostly too high, most of all in the magnets Fe and FeSn, at 1.7 and 2.6 times the measured."}, "notes": ["BoltzTraP2 interpolated the bands from 1590 irreducible k-points. The sums over the Fermi surface are at 300 K, without spin–orbit coupling. The plasma frequency is Drude's, unscreened. All electrons are taken to have one mean free path λ, which isn't calculated. Correlations that make electrons heavier are left out.", "These are the figures of the magnetic order that is given, and can change much with that order."], "caution": "The crystal's structure or ground state is in some doubt; see the notes after the results.", "structure": {"cell": {"a": 8.832, "c": 17.444}, "sites": [["Ba", "4c", 0, 0, 0], ["Ba", "16l", 0.1823, 0.6823, 0.1405], ["In", "4a", 0, 0, 0.25], ["Ga", "8h", 0.4008, 0.9008, 0]], "relaxed_in": "r²SCAN", "starting_structure": "a calculated one from the Alexandria database"}, "values": {"plasma_frequency_eV": 1.4, "rms_fermi_velocity_1e5_m_per_s": 1.73, "resistivity_times_mean_free_path_1e-16_ohm_m2": 51.9, "lowest_plasma_frequency_eV": 1.04, "highest_plasma_frequency_eV": 1.55, "resistivity_times_mean_free_path_along_best_axis_1e-16_ohm_m2": 45.9, "resistivity_times_mean_free_path_along_worst_axis_1e-16_ohm_m2": 70.6, "spin_polarisation_of_current_percent": 19}, "ground_state": {"method": "r²SCAN", "program": "dft", "energy_above_hull_meV_per_atom": 16, "magnetic_order": "ferromagnetic"}, "notes_on_the_results": {"notes": ["The plasma frequency is 1.55 eV in the ab plane and 1.04 along c, with a root mean square of 1.40.", "The resistivity times λ is 45.9 × 10⁻¹⁶ Ω m² in the ab plane and 70.6 along c, with a harmonic mean of 51.9.", "The mean plasma frequency is 1.08 eV for the majority spin and 0.89 eV for the minority spin, which add in squares. In these sums the two spins have 0.93 and 0.13 states per eV and atom, with root-mean-square velocities of 1.42 and 3.19 × 10⁵ m/s. With one relaxation time, the current's spin polarisation is 19%, in favour of the majority spin.", "The remaining notes are on the crystal's structure and ground state.", "DFT often gives a metal weak moments that the real one lacks, so this one's may not be real."]}, "run_times": {"this_property": ["r²SCAN single point with band energies, 12 runs (16 atoms, 147 k-points, spin-polarised): from 46 s (bands at 20 k-points) to 3.6 min (bands at 795 k-points) on 16 vCPUs, summing to 28 min.", "BoltzTraP2, band interpolation and Boltzmann transport, 6 runs (16 atoms, 21 bands): from 4 s (20 irreducible k-points) to 32 s (1,590 irreducible k-points) on 4 vCPUs (AMD EPYC), summing to 58 s.", "Together these used 7.6 vCPU-hours."]}}